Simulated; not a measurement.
{"material": "amorphous Zr₆₂Ni₂₁Ta₁₇", "family": "amorphous metals", "design": {"base": "Zr", "second": "Ta", "second_percent": 17, "third": "Ni", "third_percent": 21, "fourth": null, "fourth_percent": 0}, "nominal_atomic_percent": {"Ni": 21.0, "Ta": 17.0, "Zr": 62.0}, "method": "One cell of this glass, which learned potentials quenched from the melt and DFT then relaxed. One cell's values scatter about the glass's. So fast a quench leaves more disorder than a real glass has, and the composition may really crystallise or unmix. VASP then calculated the cells in r²SCAN at one k-point, without spin. A cell counts as relaxed if no force is over 0.15 eV/Å. For the moduli, our DFT code relaxed the atoms of this cell further, to a tolerance of 0.01 eV/Å, in r²SCAN at one k-point, at VASP's volume and with spin treated as in VASP. No atom moved by more than 0.04 Å. Our DFT code then relaxed the atoms again under each of six strains, at ±1%. A cell gives no moduli if an atom then moves by over 0.15 Å. One k-point is coarse for a metal, so a finer mesh could move the moduli either way. The moduli are Voigt's averages, an upper bound. Neighbours are counted within the mean of their solid-angle shells, and their means are over the atoms. The mean bond length averages each kind of bond's median. The formation energy is from the elements' crystals and molecules, whose runs had their own cutoff and k-meshes, with no correction.", "check_against_measurements": {"summary": "Against measurements on amorphous metals, this method's mean error, and its root-mean-square error in a change, were: density 3% high and 9% (31 cases); Young's modulus 9% low and 17% (58 cases, and 2 with no value). Over amorphous materials of all sorts, they were 1% high and 2% for 50 bond lengths, and 1% high and 13% for 53 coordination numbers. No formation energy or thermal conductivity was compared. Magnetisations were compared almost only for alloys rich in Fe, Co and Ni. The spins start parallel, so a dilute alloy can keep a moment here and really be no ferromagnet, as Co₄₅Y₅₅ did, with 0.12 T. Moduli for which DFT relaxed the atoms under strain, as here, weren't compared with measurements. In those that were, a learned potential proposed how the atoms shift, which relaxes them less fully, and so gives stiffer values. So this record's method is probably further below measured moduli, on average, than that comparison shows.", "properties": {"density": {"bar": "missed, with an error in a change of 9%, against a bar of 5.5% and 80% for predicting no change", "least_change_taken_as_resolved": "10%"}, "Young's modulus": {"bar": "unchecked", "least_change_taken_as_resolved": "22%"}}}, "atoms_in_the_cell": {"Ni": 21, "Ta": 18, "Zr": 63}, "density_g_per_cm3": 8.498, "youngs_modulus_gpa": 61.85, "mean_coordination": 12.333, "mean_bond_length_angstrom": 3.036, "formation_energy_ev_per_atom": -0.016, "bulk_modulus_gpa": 113.41, "shear_modulus_gpa": 21.946, "failures": [], "structure_from_the_learned_potential": {"cubic_cell_side_angstrom": 12.618, "positions_angstrom": {"Ni": [[4.064, 12.248, 6.049], [11.789, 7.22, 0.223], [4.592, 8.079, 9.801], [10.872, 12.512, 3.429], [9.756, 10.458, 2.035], [7.716, 1.236, 5.339], [3.448, 2.72, 9.165], [4.389, 2.698, 2.073], [0.955, 8.543, 11.811], [4.148, 12.252, 11.709], [10.294, 2.683, 9.4], [5.042, 9.559, 11.959], [3.895, 6.555, 3.253], [2.424, 4.694, 0.005], [10.52, 9.679, 12.399], [7.344, 7.394, 1.313], [5.838, 5.826, 9.107], [9.037, 10.693, 4.469], [7.262, 10.892, 8.053], [6.295, 1.097, 11.111], [2.103, 7.559, 9.743]], "Ta": [[1.916, 10.932, 5.568], [9.49, 5.092, 3.064], [6.116, 4.117, 11.46], [8.411, 2.492, 11.185], [12.411, 9.336, 1.512], [5.422, 1.005, 3.525], [3.315, 7.656, 11.921], [11.891, 10.371, 7.545], [11.899, 0.283, 8.686], [11.056, 1.077, 11.168], [1.788, 11.608, 8.186], [9.189, 9.877, 6.849], [3.773, 4.235, 7.218], [7.898, 9.553, 0.105], [12.159, 8.12, 9.359], [3.862, 11.237, 3.415], [1.075, 11.641, 3.035], [6.035, 3.044, 9.077]], "Zr": [[4.673, 10.22, 7.68], [4.485, 8.802, 4.89], [8.788, 12.287, 12.398], [12.538, 0.309, 5.669], [9.891, 5.153, 5.846], [1.855, 6.9, 1.509], [8.216, 5.058, 9.681], [1.648, 0.402, 10.783], [0.677, 5.905, 11.22], [11.817, 12.159, 0.914], [9.674, 10.479, 9.816], [6.961, 8.353, 6.202], [7.178, 9.688, 3.128], [9.746, 12.527, 6.397], [9.801, 7.744, 1.702], [11.879, 4.805, 1.562], [9.407, 7.844, 4.656], [6.55, 11.604, 5.621], [0.037, 1.889, 2.917], [2.49, 10.356, 0.69], [0.459, 4.062, 5.198], [0.643, 2.687, 0.074], [9.43, 7.375, 7.992], [5.415, 1.978, 6.437], [1.974, 1.749, 7.388], [2.12, 4.001, 2.574], [3.882, 2.368, 11.754], [5.703, 11.674, 1.068], [9.689, 7.435, 11.154], [6.439, 11.167, 10.596], [12.096, 6.799, 3.524], [4.832, 5.21, 1.141], [0.697, 3.1, 9.843], [1.336, 5.546, 7.994], [4.485, 0.348, 9.012], [3.071, 10.221, 10.308], [8.19, 4.954, 0.494], [11.562, 2.743, 7.193], [8.506, 2.863, 7.328], [8.176, 0.52, 9.019], [10.752, 4.244, 11.516], [6.713, 6.464, 3.617], [7.35, 3.324, 3.808], [8.324, 0.146, 2.969], [10.188, 2.422, 4.444], [1.867, 8.765, 7.486], [11.173, 5.36, 8.791], [11.577, 10.102, 4.405], [4.852, 8.491, 1.705], [6.686, 2.108, 0.96], [6.66, 5.06, 6.615], [1.815, 8.911, 3.604], [2.883, 0.727, 1.468], [12.008, 7.526, 6.373], [9.954, 2.279, 1.197], [7.114, 8.506, 9.209], [4.511, 4.138, 4.367], [2.298, 6.277, 5.179], [4.301, 7.007, 7.464], [6.3, 7.071, 11.631], [3.644, 5.228, 10.241], [12.516, 10.688, 10.705], [2.723, 1.316, 4.472]]}}, "structure_relaxed_by_dft": {"cubic_cell_side_angstrom": 12.6, "positions_angstrom": {"Ni": [[3.991, 12.235, 6.189], [11.853, 7.269, 0.126], [4.55, 7.971, 9.631], [10.815, 12.54, 3.374], [9.798, 10.324, 2.063], [7.63, 1.324, 5.295], [3.439, 2.617, 9.128], [4.41, 2.766, 1.844], [1.108, 8.549, 11.853], [4.111, 12.111, 11.685], [10.28, 2.808, 9.431], [5.009, 9.541, 11.89], [3.917, 6.599, 3.395], [2.79, 4.667, 12.584], [10.525, 9.663, 12.39], [7.381, 7.37, 1.412], [5.744, 5.771, 9.069], [8.988, 10.737, 4.453], [7.176, 10.855, 8.069], [6.268, 1.08, 11.067], [2.089, 7.51, 9.76]], "Ta": [[1.87, 10.973, 5.629], [9.436, 4.97, 2.952], [5.91, 4.158, 11.473], [8.429, 2.536, 11.061], [12.301, 9.33, 1.616], [5.384, 1.081, 3.407], [3.473, 7.483, 11.94], [11.815, 10.363, 7.556], [11.599, 0.156, 8.785], [11.209, 1.25, 11.216], [1.641, 11.489, 8.307], [9.151, 9.935, 6.812], [3.496, 4.092, 7.026], [7.942, 9.577, 0.259], [12.18, 8.102, 9.399], [3.961, 11.265, 3.453], [1.123, 11.635, 3.078], [5.973, 3.058, 9.087]], "Zr": [[4.644, 10.064, 7.708], [4.447, 8.834, 4.86], [8.912, 12.277, 12.306], [12.418, 0.365, 5.654], [9.974, 5.186, 5.811], [1.935, 6.985, 1.582], [8.153, 5.151, 9.692], [1.673, 0.396, 10.811], [0.79, 5.895, 11.286], [11.924, 12.18, 0.926], [9.622, 10.472, 9.764], [7.029, 8.355, 6.206], [7.131, 9.711, 3.2], [9.611, 12.591, 6.339], [9.855, 7.518, 1.575], [11.963, 4.816, 1.592], [9.458, 7.906, 4.546], [6.441, 11.663, 5.637], [0.082, 1.932, 2.861], [2.514, 10.26, 0.759], [0.485, 3.906, 5.216], [0.795, 2.824, 0.032], [9.483, 7.449, 7.998], [5.382, 2.005, 6.422], [1.946, 1.545, 7.418], [2.175, 4.007, 2.582], [3.898, 2.236, 11.705], [5.727, 11.62, 1.033], [9.618, 7.514, 11.092], [6.493, 11.136, 10.658], [12.069, 6.782, 3.54], [4.951, 5.335, 1.342], [0.693, 3.136, 9.781], [1.203, 5.567, 7.925], [4.466, 0.254, 8.954], [3.002, 10.07, 10.35], [8.086, 4.915, 0.366], [11.465, 2.624, 7.255], [8.459, 2.899, 7.379], [8.048, 0.507, 8.915], [10.722, 4.451, 11.553], [6.705, 6.53, 3.753], [7.271, 3.378, 3.698], [8.275, 0.116, 2.908], [10.107, 2.416, 4.447], [1.964, 8.647, 7.481], [11.07, 5.368, 8.814], [11.566, 10.174, 4.469], [4.894, 8.529, 1.734], [6.744, 2.022, 0.852], [6.751, 4.987, 6.571], [1.733, 8.926, 3.663], [2.854, 0.72, 1.501], [11.973, 7.59, 6.381], [9.955, 2.287, 1.12], [7.104, 8.464, 9.184], [4.558, 4.146, 4.382], [2.164, 6.194, 5.087], [4.469, 6.846, 7.082], [6.3, 7.128, 11.618], [3.539, 5.158, 9.993], [12.423, 10.627, 10.827], [2.72, 1.377, 4.551]]}}, "run_times": ["tight r²SCAN relaxation in our DFT code, 6 runs (98 to 105 atoms): 73 to 195 s each on 16 vCPUs (AMD EPYC, Intel Xeon).", "r²SCAN relaxations in our DFT code at a strain of each sign, 27 runs (98 to 105 atoms): 107 to 410 s each on 16 vCPUs (AMD EPYC, Intel Xeon)."]}